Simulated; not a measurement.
{"formula": "ZrTi2Co2", "space_group": "Cmc2_1", "property": "magnetic ground state among collinear orders", "method": {"name": "r²SCAN", "program": "dft", "known_error": "On metals of V to Ni other than oxides and halides in our tests, it told rightly whether a magnet has a net moment or is an antiferromagnet in 82 of 96, made strong magnets' net moments 14% too large on average, and gave moments to 13 of 22 that have no magnetic order. Its competing phases and elements may have used any of our builds. Put on one zero, their energies agreed within 0.13 meV per atom in nine of ten, but about one magnetic run in fifty ended in another state."}, "notes": ["r²SCAN puts the magnetic metals Cr, Fe and Co too low in energy beside many of their compounds, so one that has been made can seem unstable, most of all where that element is among its competing phases."], "structure": {"cell": {"a": 3.258, "b": 11.886, "c": 8.056}, "sites": [["Zr", "4a", 0, 0.0929, 0], ["Ti", "4a", 0, 0.1856, 0.3784], ["Ti", "4a", 0, 0.3889, 0.1574], ["Co", "4a", 0, 0.2552, 0.6763], ["Co", "4a", 0, 0.4556, 0.8322]], "relaxed_in": "r²SCAN", "starting_structure": "a calculated one from the Alexandria database"}, "values": {"magnetic_order": "none", "kind_of_order_is_decided_in_this_method": true, "net_moment_μB_per_formula_unit": 0.0}, "ground_state": {"method": "r²SCAN", "program": "dft", "energy_above_hull_meV_per_atom": 180}, "notes_on_the_results": {"notes": ["No lower state came from starting with parallel or opposed spins."]}}